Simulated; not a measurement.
{"formula": "ScNiC", "space_group": "P4_2/mmc", "property": "optical response and colour of a metal", "method": {"name": "r²SCAN", "program": "dft", "known_error": "In our tests on 21 metals, its reflectance near 633 nm missed the measured one by 4 percentage points in the median, but by 19 to 28 in copper, TiN and AuAl₂, and in an earlier test by 38 in VN."}, "notes": ["The spectrum is that of independent particles, without local fields or spin–orbit coupling. The free electrons' damping isn't calculated, but taken as 0.1 eV. The transitions between bands are smeared by 0.1 eV, and their lifetimes, which would smooth peaks and dips, are left out.", "A reflectance is a flat surface's at normal incidence, and the colour is that of its mirror reflection in daylight. They and ε are means over polarisations. The film is free-standing and has that mean ε, and the sunlight is AM1.5G. The sphere is far smaller than the wavelength, and a value for a range is a mean over photon energy.", "The lowest plasmon is taken as the first energy at which ε₁ rises through zero with an ε₂ under 2, or under 5 if that zero is sharp. The strongest peak of energy loss can lie far higher. Over 8 eV ε₁ often grazes zero, so the plasmon can be many eV wide, and another zero could have counted. Its energy hasn't been tested against measurement."], "structure": {"cell": {"a": 3.534, "c": 6.234}, "sites": [["Sc", "2e", 0, 0, 0.25], ["Ni", "2b", 0.5, 0.5, 0], ["C", "2c", 0, 0.5, 0]], "relaxed_in": "r²SCAN", "starting_structure": "a guess, made by putting other elements into a structure that a learned potential had relaxed, and scaling its cell"}, "values": {"unscreened_plasma_energy_of_free_electrons_eV": 3.68, "least_unscreened_plasma_energy_over_polarisations_eV": 0.83, "polarisation_of_plasmon_and_onset": "across c", "lowest_plasmon_eV": 14.29, "interband_onset_eV": 0.32, "reflectance_percent": {"450 nm": 46, "550 nm": 45, "633 nm": 49, "650 nm": 50}, "permittivity_at_633_nm": {"ε1": 2.3, "ε2": 13}, "interband_ε2": {"0.5 eV": 19, "0.75 eV": 23, "1 eV": 14, "1.25 eV": 20, "1.5 eV": 17, "2 eV": 13, "3 eV": 10, "5 eV": 6.2}, "colour_CIELAB": {"L*": 73, "a*": 1, "b*": 1, "C*": 2}, "sunlight_absorbed_by_an_opaque_piece_percent": 50, "daylight_through_a_10_nm_film_percent": 32, "width_of_hyperbolic_range_eV": 0.15, "absorption_of_a_small_sphere_in_water_um2_per_um3": {"400 to 700 nm": 18, "700 to 1350 nm": 5.9}, "mean_interband_ε2_from_800_to_2500_nm": 20}, "ground_state": {"method": "r²SCAN", "program": "dft", "energy_above_hull_meV_per_atom": 37, "magnetic_order": "none"}, "notes_on_the_results": {"notes": ["The free electrons' plasma energy is 3.68 eV (4.5 across c and 0.8 along c). The plasmon is given for light polarised across c, where the crystal conducts best. That polarisation's ε₁ first rises through zero at 1.04 eV, but with an ε₂ of 19 that is too damped to count as a plasmon. The lowest zero that is sharp, or has little loss, is the plasmon at 14.29 eV.", "Up to 8 eV, the mean ε₂ of the transitions between bands has local peaks of 33 at 0.6 eV, 20 at 1.2 eV and 6.5 at 7.4 eV. For light polarised across c, the ε₂ of the transitions between bands first reaches 1 at 0.32 eV. A clear window, in which it stays under 1 just above the plasmon, is looked for only where the plasmon lies under 5 eV.", "At 633 nm, by axis, ε is −3.2 + 13i across c and 13 + 14i along c. Depending on the polarisation, it reflects 52% across c and 43% along c, a contrast of 10 points by the unrounded values.", "The absorption of a small sphere of it in water has no strong, clear peak between 0.5 and 5 eV, but rises to 53 μm² per μm³ by 5 eV. The sphere's plasmon needs ε₁ near −3.5 and a small ε₂.", "From 0.3 eV, the lowest energy that is looked at, to 0.45 eV the crystal is hyperbolic: ε₁ is negative for one polarisation and positive for another, and in both larger in size than ε₂. The loss matters least at 0.32 eV, where ε is −137 + 57i across c and 15 + 2.5i along c. Its upper end is set by the negative ε₁, and just beyond it ε is −36 + 36i across c."]}, "run_times": {"this_property": ["r²SCAN single point with independent-particle optics (6 atoms, 720 k-points, 180-point k-mesh for the optics, 80 bands, k·p interpolation between the k-points): 28 s on 4 vCPUs (Intel Xeon)."]}}